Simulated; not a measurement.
{"material": "amorphous Co₅₆Zr₁₇B₁₅Fe₁₂", "nominal_atomic_percent": {"B": 15.0, "Co": 56.0, "Fe": 12.0, "Zr": 17.0}, "how_its_cells_were_made": "The learned potential PET-OMat-S 1.0 cooled 4 melts of about 100 atoms (starting temperature 3200 to 3500 K) at 87 to 97 K/ps, with its pressure corrected to DFT's, to 45% of their starting temperature, and then to 300 K in a few ps. VASP, in r²SCAN at one k-point, with collinear spin from a ferromagnetic start, then relaxed each glass's atoms and volume at 0 K. So fast a quench leaves more disorder than a real glass has, and the composition may really crystallise or unmix.", "cell": "Number 1 of 4. One cell's values scatter about the glass's.", "atoms_in_the_cell": {"B": 15, "Co": 55, "Fe": 12, "Zr": 17}, "structure": {"method": "A learned potential's quench, relaxed in r²SCAN by VASP.", "cubic_cell_side_angstrom": 10.594, "positions_angstrom": {"B": [[4.53, 3.23, 5.81], [8.35, 5.56, 1.32], [6.24, 7.7, 0.4], [2.09, 3.77, 7.92], [10.04, 5.03, 5.61], [4.85, 3.06, 9.41], [2.65, 0.76, 8.44], [2.75, 5.48, 5.17], [6.63, 3.1, 1.51], [7.47, 9.88, 5.43], [5.25, 9.51, 8.61], [5.06, 0.6, 1.87], [0.56, 2.05, 10.18], [8.5, 4.38, 6.43], [9.85, 2.54, 2.47]], "Co": [[10.55, 8.2, 0.89], [0.96, 6.71, 2.5], [3.69, 1.35, 5.37], [4.27, 6.41, 8.24], [2.51, 6.48, 10.15], [9.33, 3.34, 4.65], [1.9, 0.49, 4.08], [1.07, 5.1, 4.24], [5.68, 1.26, 8.96], [0.28, 7.19, 9.36], [4.77, 2.5, 0.75], [8.16, 0.64, 9.33], [4.3, 0.06, 7.34], [10.2, 6.99, 4.8], [5.51, 9.13, 1.66], [7.38, 4.5, 2.93], [8.16, 7.19, 0.28], [4.52, 7.98, 9.98], [6.62, 10.42, 3.28], [10.28, 1.21, 4.11], [5.53, 10.36, 5.31], [6.59, 9.44, 9.98], [3.69, 2.41, 7.78], [0.24, 3.39, 0.92], [7.07, 2.86, 9.89], [8.83, 8.56, 5.97], [5.0, 4.52, 2.36], [4.1, 10.49, 3.37], [6.56, 6.97, 8.97], [3.29, 9.43, 5.35], [0.23, 8.48, 7.31], [4.4, 6.83, 1.44], [1.12, 2.94, 3.17], [0.93, 4.37, 9.49], [3.29, 6.25, 3.38], [3.3, 3.77, 4.16], [10.4, 5.76, 0.65], [3.2, 1.87, 2.41], [8.89, 10.09, 4.02], [1.98, 8.72, 10.52], [1.87, 0.32, 6.68], [1.11, 2.07, 8.25], [7.85, 2.55, 7.51], [6.99, 3.65, 5.36], [3.47, 4.6, 6.71], [9.08, 6.99, 2.63], [5.79, 1.84, 6.51], [7.2, 8.2, 4.11], [3.77, 6.99, 6.03], [9.52, 2.55, 9.21], [10.17, 3.8, 7.3], [9.37, 1.36, 0.62], [9.02, 6.34, 6.97], [8.07, 1.81, 2.72], [8.52, 3.61, 0.95]], "Fe": [[6.73, 1.0, 0.81], [4.83, 8.18, 3.93], [6.68, 6.78, 2.35], [2.62, 2.32, 10.11], [0.07, 8.85, 3.17], [3.42, 4.51, 9.26], [6.94, 10.56, 7.39], [7.69, 1.35, 5.11], [0.54, 9.58, 5.31], [1.87, 7.58, 4.79], [9.86, 4.74, 2.79], [8.07, 5.91, 4.82]], "Zr": [[6.01, 4.48, 7.64], [8.48, 9.59, 1.42], [1.46, 2.87, 5.74], [3.86, 10.56, 10.43], [5.34, 5.42, 4.69], [1.18, 5.95, 7.18], [0.49, 10.34, 9.36], [5.89, 5.14, 0.11], [2.51, 4.53, 1.48], [0.9, 0.66, 1.64], [5.55, 2.28, 3.64], [2.83, 8.62, 7.96], [8.64, 8.55, 8.65], [6.1, 7.99, 6.64], [9.64, 0.79, 6.8], [2.69, 8.7, 2.27], [8.78, 5.14, 9.23]]}}, "density": {"method": "The volume that VASP's r²SCAN gave after the learned potential's quench.", "known_error": "Against 31 measured amorphous metals it was 3% high on average, and its root-mean-square error in a change was 9%.", "g_per_cm3": 7.85}}